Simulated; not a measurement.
{"material": "PtTeSe on In₂Se₃-oct", "family": "stacked monolayers of unlike semiconductors", "design": {"first": "In2Se3-oct", "second": "PtTeSe"}, "what": "The band offsets of one monolayer on another. The barrier for an electron is the second sheet's conduction edge less the first's, and for a hole the first's valence edge less the second's. Where a sheet's two faces are of different elements, the one named last faces the other sheet. A polar sheet's free structure may be given either way up. No sheet's stability was tested. Structures are Cartesian, in Å.", "method": "Each free sheet is relaxed in r²SCAN+rVV10 within its structure type, after a rough relaxation in PBEsol. Its band edges against the vacuum are HSE06's, with r²SCAN's shift by spin–orbit coupling. A slightly strained common cell, relaxed in r²SCAN+rVV10, adds the dipole that joining makes. It stands for a twisted or incommensurate stack, on which the spacing and binding depend. The sheets' mixing of states and screening of each other are left out, as are excitons, and an alloy is one ordered cell. All is in VASP, without spin polarisation.", "check_against_measurements": {"summary": "No barrier for electrons was scored against a measurement in this family. Five between dichalcogenides of Mo, W or Pt were missed by 0.07 eV on average (Baranowski 2017, Li 2021, Catanzaro 2023, Zhao 2024, Zhang 2025). The one that was found for another sheet, from MoS₂ into BN, is converted from two measurements for holes that disagree (Xing 2020, Huberich 2026), and the calculation is 1.3 eV under their mean. The barrier for holes failed its check, mostly through doubtful measurements that it missed by up to 2.8 eV, as from WSe₂ into SnS₂ (Zribi 2019). It was 0.4 to 0.5 eV too small into BN from three dichalcogenides (Ulstrup 2019, Sushko 2020, Magorrian 2022), and 0.4 too large from MoSe₂ into PbI₂ (Xiao 2020). From WS₂ into GaS it is 0.97 eV, against 0.58 for stoichiometric GaS and 0.92 for a sulphur-poor film (Lu 2021). The least change below is a guess from those misses. No binding energy was checked.", "properties": {"barrier for electrons": {"bar": "unchecked", "least_change_taken_as_resolved": "0.6 eV"}}, "failed": {"barrier for holes": "an error in a change of 1.12 eV, against a bar of 0.35 and 1.07 for predicting no change, mostly through three doubtful measurements among nine"}}, "first": {"name": "In2Se3-oct", "formula": "In2Se3", "structure_type": "the polar α form, whose octahedral In is nearer the other sheet for oct, and whose tetrahedral In for tet", "edges_against_the_facing_vacuum_eV": {"r2SCAN": {"valence": -6.705, "conduction": -5.499}, "HSE06": {"valence": -6.989, "conduction": -5.432}, "HSE06_with_spin_orbit_shift": {"valence": -6.934, "conduction": -5.43}}, "edges_in_this_cell's_zone": ["Γ", "Γ"], "gap_eV": 1.504, "least_direct_gap_eV": 1.504, "vacuum_rise_from_far_to_facing_side_eV": 1.433, "before_relaxing": {"symbols": ["Se", "In", "Se", "In", "Se"], "cell": [[4.0348, 0.0, 0.0], [-2.0174, 3.494239, 0.0], [0.0, 0.0, 20.217328]], "positions": [[0.0, 0.0, 7.0], [0.0, 2.329493, 8.199109], [0.0, 2.329493, 10.819109], [2.0174, 1.164746, 12.018218], [0.0, 0.0, 13.217328]]}, "relaxed": {"symbols": ["Se", "In", "Se", "In", "Se"], "cell": [[4.032916, 0.0, 0.0], [-2.016458, 3.492607, 0.0], [0.0, 0.0, 20.744168]], "positions": [[0.0, 0.0, 7.0], [-0.0, 2.328405, 8.237844], [-0.0, 2.328405, 10.748834], [2.016458, 1.164202, 12.42927], [0.0, 0.0, 13.744168]]}}, "second": {"name": "PtTeSe", "formula": "PtTeSe", "structure_type": "octahedra, like CdI₂", "edges_against_the_facing_vacuum_eV": {"r2SCAN": {"valence": -5.848, "conduction": -4.722}, "HSE06": {"valence": -5.997, "conduction": -4.565}, "HSE06_with_spin_orbit_shift": {"valence": -5.727, "conduction": -4.596}}, "edges_in_this_cell's_zone": ["Γ", "0.82 Å⁻¹ from Γ"], "gap_eV": 1.131, "least_direct_gap_eV": 1.656, "vacuum_rise_from_far_to_facing_side_eV": 0.883, "before_relaxing": {"symbols": ["Se", "Pt", "Te"], "cell": [[3.6608, 0.0, 0.0], [-1.8304, 3.170346, 0.0], [0.0, 0.0, 17.188142]], "positions": [[-0.0, 2.113564, 7.0], [0.0, 0.0, 8.444454], [1.8304, 1.056782, 10.188142]]}, "relaxed": {"symbols": ["Se", "Pt", "Te"], "cell": [[3.832608, 0.0, 0.0], [-1.916304, 3.319136, 0.0], [0.0, 0.0, 16.727501]], "positions": [[-0.0, 2.212757, 7.0], [-0.0, 0.0, 8.309944], [1.916304, 1.106379, 9.727501]]}}, "alignment": "type II, with electrons in In₂Se₃-oct and holes in PtTeSe, 0.34 eV apart", "barriers_from_first_into_second_eV": {"electron": 0.788, "hole": -1.16}, "stack": {"principal_strains": [[-0.0054, -0.0054], [0.0055, 0.0055]], "spacing_A": 3.325, "rigid_binding_meV_per_A2": 14.89, "rise_of_second_sheet_by_the_dipole_eV": -0.047, "before_relaxing": {"symbols": ["Se", "In", "Se", "In", "Se", "Se", "In", "Se", "In", "Se", "Se", "In", "Se", "In", "Se", "Se", "In", "Se", "In", "Se", "Se", "In", "Se", "In", "Se", "Se", "In", "Se", "In", "Se", "Se", "In", "Se", "In", "Se", "Se", "In", "Se", "In", "Se", "Se", "In", "Se", "In", "Se", "Se", "In", "Se", "In", "Se", "Se", "In", "Se", "In", "Se", "Se", "In", "Se", "In", "Se", "Se", "Pt", "Te", "Se", "Pt", "Te", "Se", "Pt", "Te", "Se", "Pt", "Te", "Se", "Pt", "Te", "Se", "Pt", "Te", "Se", "Pt", "Te", "Se", "Pt", "Te", "Se", "Pt", "Te", "Se", "Pt", "Te", "Se", "Pt", "Te", "Se", "Pt", "Te", "Se", "Pt", "Te"], "cell": [[13.894754, 0.0, 0.0], [6.947377, 12.033211, 0.0], [0.0, 0.0, 26.747669]], "positions": [[3.473688, 6.016605, 7.0], [5.789481, 6.016605, 8.237844], [5.789481, 6.016605, 10.748834], [4.631584, 4.01107, 12.42927], [3.473688, 6.016605, 13.744168], [6.947377, 8.022141, 7.0], [9.263169, 8.022141, 8.237844], [9.263169, 8.022141, 10.748834], [8.105273, 6.016605, 12.42927], [6.947377, 8.022141, 13.744168], [10.421065, 10.027676, 7.0], [12.736858, 10.027676, 8.237844], [12.736858, 10.027676, 10.748834], [11.578961, 8.022141, 12.42927], [10.421065, 10.027676, 13.744168], [0.0, 0.0, 7.0], [2.315793, 0.0, 8.237844], [2.315793, 0.0, 10.748834], [8.105273, 10.027676, 12.42927], [0.0, 0.0, 13.744168], [3.473688, 2.005535, 7.0], [5.789481, 2.005535, 8.237844], [5.789481, 2.005535, 10.748834], [4.631584, 0.0, 12.42927], [3.473688, 2.005535, 13.744168], [6.947377, 4.01107, 7.0], [9.263169, 4.01107, 8.237844], [9.263169, 4.01107, 10.748834], [8.105273, 2.005535, 12.42927], [6.947377, 4.01107, 13.744168], [10.421065, 6.016605, 7.0], [12.736858, 6.016605, 8.237844], [12.736858, 6.016605, 10.748834], [11.578961, 4.01107, 12.42927], [10.421065, 6.016605, 13.744168], [13.894754, 8.022141, 7.0], [16.210546, 8.022141, 8.237844], [16.210546, 8.022141, 10.748834], [15.052649, 6.016605, 12.42927], [13.894754, 8.022141, 13.744168], [17.368442, 10.027676, 7.0], [5.789481, 10.027676, 8.237844], [5.789481, 10.027676, 10.748834], [4.631584, 8.022141, 12.42927], [17.368442, 10.027676, 13.744168], [6.947377, 0.0, 7.0], [9.263169, 0.0, 8.237844], [9.263169, 0.0, 10.748834], [15.052649, 10.027676, 12.42927], [6.947377, 0.0, 13.744168], [10.421065, 2.005535, 7.0], [12.736858, 2.005535, 8.237844], [12.736858, 2.005535, 10.748834], [11.578961, 0.0, 12.42927], [10.421065, 2.005535, 13.744168], [13.894754, 4.01107, 7.0], [2.315793, 4.01107, 8.237844], [2.315793, 4.01107, 10.748834], [1.157896, 2.005535, 12.42927], [13.894754, 4.01107, 13.744168], [17.945649, 7.266509, 17.020168], [18.480062, 9.426316, 18.330112], [16.342408, 8.809228, 19.747669], [14.204754, 8.192141, 17.020168], [14.739167, 10.351948, 18.330112], [12.601513, 9.73486, 19.747669], [15.273581, 4.489615, 17.020168], [15.807994, 6.649421, 18.330112], [13.67034, 6.032333, 19.747669], [10.463859, 9.117773, 17.020168], [10.998272, 11.277579, 18.330112], [8.860618, 10.660491, 19.747669], [11.532686, 5.415246, 17.020168], [12.067099, 7.575053, 18.330112], [9.929445, 6.957965, 19.747669], [12.601513, 1.71272, 17.020168], [13.135926, 3.872526, 18.330112], [10.998272, 3.255438, 19.747669], [7.79179, 6.340878, 17.020168], [8.326204, 8.500685, 18.330112], [6.18855, 7.883596, 19.747669], [8.860618, 2.638351, 17.020168], [9.395031, 4.798158, 18.330112], [7.257377, 4.18107, 19.747669], [16.876822, 10.969036, 17.020168], [10.463858, 1.095632, 18.330112], [8.326204, 0.478544, 19.747669], [5.119722, 3.563983, 17.020168], [5.654136, 5.72379, 18.330112], [3.516482, 5.106702, 19.747669], [13.135927, 11.894667, 17.020168], [6.722963, 2.021263, 18.330112], [4.585309, 1.404175, 19.747669], [2.447654, 0.787088, 17.020168], [2.982068, 2.946895, 18.330112], [14.739167, 2.329807, 19.747669], [6.722963, 10.043404, 17.020168], [0.31, 0.17, 18.330112], [19.014476, 11.586123, 19.747669]]}, "relaxed": {"symbols": ["Se", "In", "Se", "In", "Se", "Se", "In", "Se", "In", "Se", "Se", "In", "Se", "In", "Se", "Se", "In", "Se", "In", "Se", "Se", "In", "Se", "In", "Se", "Se", "In", "Se", "In", "Se", "Se", "In", "Se", "In", "Se", "Se", "In", "Se", "In", "Se", "Se", "In", "Se", "In", "Se", "Se", "In", "Se", "In", "Se", "Se", "In", "Se", "In", "Se", "Se", "In", "Se", "In", "Se", "Se", "Pt", "Te", "Se", "Pt", "Te", "Se", "Pt", "Te", "Se", "Pt", "Te", "Se", "Pt", "Te", "Se", "Pt", "Te", "Se", "Pt", "Te", "Se", "Pt", "Te", "Se", "Pt", "Te", "Se", "Pt", "Te", "Se", "Pt", "Te", "Se", "Pt", "Te", "Se", "Pt", "Te"], "cell": [[13.894754, 0.0, 0.0], [6.947377, 12.033211, 0.0], [0.0, 0.0, 26.813691]], "positions": [[17.368919, 6.015341, 7.002326], [5.789106, 6.016895, 8.253917], [5.78937, 6.015933, 10.768842], [4.634653, 4.008876, 12.460174], [17.363355, 6.008676, 13.782091], [6.946809, 8.021788, 7.002535], [9.26349, 8.023415, 8.253025], [9.260819, 8.022736, 10.765972], [8.099817, 6.017791, 12.460462], [6.947476, 8.023189, 13.789843], [10.420224, 10.028475, 7.000964], [12.736908, 10.02802, 8.252082], [12.736327, 10.028251, 10.761973], [11.569774, 8.021714, 12.441109], [10.423789, 10.042322, 13.768222], [-0.000222, 6.6e-05, 7.0], [2.315093, 0.000862, 8.252432], [2.313922, 0.000266, 10.764782], [8.098344, 10.030389, 12.455379], [0.002712, 0.001194, 13.791936], [3.474207, 2.00594, 7.001288], [5.789299, 2.004939, 8.25318], [5.790131, 2.006175, 10.766553], [4.630956, 0.00778, 12.445023], [3.478077, 2.01258, 13.786732], [6.947709, 4.011592, 7.00403], [9.264172, 4.010363, 8.253488], [9.264143, 4.012094, 10.767644], [8.111671, 2.013252, 12.453618], [6.950427, 4.01174, 13.791391], [10.419687, 6.016853, 7.001967], [12.736587, 6.015864, 8.252322], [12.736827, 6.014983, 10.76364], [11.577636, 4.00919, 12.455318], [10.410243, 6.022431, 13.779687], [13.894414, 8.021549, 7.000929], [16.210039, 8.021987, 8.252556], [16.211433, 8.020949, 10.763802], [15.053805, 6.006556, 12.44591], [13.885803, 8.018915, 13.753653], [17.369252, 10.0269, 7.000939], [5.789883, 10.028815, 8.25281], [5.788875, 10.028632, 10.765927], [18.53043, 8.015742, 12.453753], [17.374742, 10.013245, 13.773335], [6.948451, 0.001016, 7.001351], [9.264588, -0.000529, 8.252314], [9.265321, 0.001818, 10.763971], [15.05851, 10.028109, 12.438633], [6.961089, 0.000988, 13.763728], [10.421526, 2.006145, 7.000981], [12.737272, 2.005064, 8.25251], [12.737679, 2.00548, 10.765457], [11.583431, 0.001902, 12.455566], [10.424403, 2.000222, 13.787345], [13.894587, 4.010386, 7.000339], [2.314362, 4.010345, 8.252976], [2.316203, 4.008576, 10.766207], [15.051804, 2.003603, 12.458778], [13.883538, 4.009992, 13.784837], [17.949992, 7.279331, 17.102451], [18.480574, 9.430811, 18.401985], [16.34657, 8.811172, 19.811593], [14.212613, 8.195726, 17.131359], [14.739052, 10.357359, 18.41538], [12.597041, 9.735424, 19.813691], [15.282899, 4.489666, 17.101561], [15.814573, 6.647814, 18.407242], [13.676899, 6.025886, 19.811824], [10.463459, 9.105044, 17.114706], [10.990683, 11.275242, 18.407505], [8.849756, 10.656967, 19.810541], [11.54677, 5.406954, 17.106309], [12.068248, 7.57171, 18.41141], [9.924746, 6.954785, 19.805598], [12.603668, 1.714007, 17.093579], [13.141225, 3.869842, 18.400964], [11.00329, 3.259437, 19.808507], [7.795934, 6.336709, 17.091767], [8.321992, 8.496871, 18.398237], [6.184337, 7.882869, 19.80314], [8.857094, 2.638303, 17.096755], [9.396109, 4.796742, 18.39548], [7.258667, 4.183768, 19.800592], [16.871299, 10.984552, 17.112089], [10.464118, 1.102376, 18.402194], [8.327397, 0.490177, 19.810451], [5.112961, 3.563056, 17.093627], [5.655383, 5.723171, 18.392705], [3.522993, 5.100034, 19.804907], [13.121201, 11.892062, 17.119184], [6.719681, 2.025103, 18.399173], [4.582776, 1.402802, 19.807154], [2.438472, 0.779925, 17.098861], [2.982773, 2.943876, 18.398196], [14.741325, 2.324927, 19.810665], [6.721146, 10.046665, 17.095507], [0.307516, 0.169258, 18.399103], [19.013632, 11.592473, 19.811535]]}}, "run_times": ["r²SCAN+rVV10 relaxation of a free sheet in VASP, on 8×8 k-points, 2 runs (3 to 5 atoms): 278 to 721 s each on 16 vCPUs (AMD EPYC).", "r²SCAN and HSE06 bands of a free sheet in VASP, on 12×12 k-points, 2 runs (3 to 5 atoms): 87 to 525 s each on 16 vCPUs (Intel Xeon).", "r²SCAN bands of a free sheet with spin–orbit coupling in VASP, on 24×24 k-points, 2 runs (3 to 5 atoms): 518 to 746 s each on 16 vCPUs (AMD EPYC).", "r²SCAN+rVV10 search for the stack's spacing in VASP, on 2×2 k-points (99 atoms): 5,431 s on 60 vCPUs (Intel Xeon).", "r²SCAN+rVV10 relaxation of the stack in VASP, on 2×2 k-points (99 atoms): 5,668 s on 60 vCPUs (Intel Xeon).", "r²SCAN+rVV10 energy and dipole of the stack in VASP, on 2×2 k-points (99 atoms): 1,389 s on 60 vCPUs (Intel Xeon).", "r²SCAN+rVV10 energy and dipole of the stack's lower sheet in VASP, on 2×2 k-points (60 atoms): 1,414 s on 60 vCPUs (Intel Xeon).", "r²SCAN+rVV10 energy and dipole of the stack's upper sheet in VASP, on 2×2 k-points (39 atoms): 582 s on 60 vCPUs (AMD EPYC)."]}